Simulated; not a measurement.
{"formula": "RbLi2As", "space_group": "Pmmn", "property": "Bader charges", "method": {"name": "r²SCAN+rVV10, with Bader's analysis of the density", "program": "our DFT code", "known_error": "In our tests on over 100 crystals, our DFT code's and VASP's mean charges of an element differed by 0.01 e in the median, and by about 0.3 e at most, in perchlorates, where our DFT code's match a calculation with all the electrons."}, "notes": ["A Bader charge is not an oxidation state: in a salt it's usually smaller, and in an alloy it also counts how the atoms share the space.", "Our own script averages the atoms' charges, and gives any maximum of the density on a bond between two like atoms of a non-metal or metalloid to those atoms."], "caution": "The crystal's structure or ground state is in some doubt; see the notes after the results.", "values": {"mean_charges_e": {"Rb": 0.7, "Li": 0.85, "As": -2.4}, "mean_basin_volumes_Å3": {"Rb": 32.6, "Li": 4.2, "As": 57.6}}, "structure": {"origin_choice": 2, "cell": {"a": 4.452, "b": 6.875, "c": 6.432}, "sites": [["Rb", "2a", 0.25, 0.25, 0.0981], ["Li", "4e", 0.25, 0.0601, 0.5875], ["As", "2b", 0.25, 0.75, 0.3567]], "relaxed_in": "r²SCAN+rVV10", "starting_structure": "a calculated one, made by putting other elements into a structure from the Materials Project or the Crystallography Open Database and relaxing it with the learned potential PET-OMat"}, "ground_state": {"method": "r²SCAN+rVV10", "program": "our DFT code", "energy_above_hull_meV_per_atom": 0, "magnetic_order": "none"}, "notes_on_the_results": {"notes": ["The remaining notes are on the crystal's structure and ground state.", "At its size, the gap in r²SCAN+rVV10 is typically 20 to 40% too narrow, by our tests, and can be under half the real one."]}, "run_times": {"this_property": ["Our DFT code, r²SCAN+rVV10 single point with Bader charges (8 atoms, 192 k-points): 23 s on 4 vCPUs (Intel Xeon)."]}}